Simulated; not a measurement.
{"formula": "ZnGe2Br6", "space_group": "C2/c", "property": "orbital make-up of the electronic states", "method": {"name": "r²SCAN+rVV10, with Löwdin's projections of the states", "program": "our DFT code", "known_error": "In our tests on 61 crystals, our DFT code and VASP agreed within 0.05 eV on a centre and 1 point on a share nine times in ten, but another choice of orbitals often changes a share by 10 to 60% of itself, and typically moves a centre by 0.1 eV, or by 0.3 for an early metal's d and 0.7 for a metal's p."}, "notes": ["Our DFT code projects the states on free atoms' orbitals, made orthogonal by Löwdin's method, and our own script averages over energy, so counts and shares are approximate.", "A shell's centre is the mean energy of the middle 80% of its filled states, over all its element's atoms, and its marks are the means around their 10% and 90% points. Its count includes its share of the bonds, so a formally empty shell has one too.", "In our tests against measurement (in arXiv:1505.05245 and arXiv:2007.11150), r²SCAN put the d states of Zn and Cd 1.6 to 3.2 eV too high.", "Energies are from the valence-band top, and states are counted down to −17 eV. A shell may have gaps between its marks, so its centre is a mean and needn't be a level. Weight in a distant band can pull a mark far out, and the centre too.", "The shares of the highest filled and the lowest empty state are means over any states that are degenerate with them. Those within 0.3 eV can differ, since a flatter band nearby can outweigh that state.", "The rest of the states lies in shells that aren't named, such as most elements' outer s, or in no orbital, as between the atoms. Most metals' empty p shells aren't projected on, so their neighbours' counts and shares take in part of that weight.", "These states are calculated without spin–orbit coupling, which would split Br 4p.", "The remaining notes are on the crystal's structure and ground state.", "The gap of a halide in r²SCAN+rVV10 is typically 25 to 35% too narrow, by our tests."], "values": {"filled_shells": {"Zn 3d": {"electrons_per_atom": 10.0, "centre_eV": -6.43, "lower_mark_eV": -6.5, "upper_mark_eV": -5.9}, "Ge 4s": {"electrons_per_atom": 1.9, "centre_eV": -6.24, "lower_mark_eV": -9.9, "upper_mark_eV": -0.6}, "Ge 4p": {"electrons_per_atom": 1.7, "centre_eV": null, "lower_mark_eV": null, "upper_mark_eV": -1.4}, "Br 4p": {"electrons_per_atom": 5.4, "centre_eV": -2.4, "lower_mark_eV": -4.8, "upper_mark_eV": -1.0}}, "shares_within_0.3_eV_of_the_valence_band_top_percent": {"Br 4p": 66, "Ge 4s": 24, "Ge 4p": 8, "the rest": 1}, "shares_within_0.3_eV_of_the_conduction_band_bottom_percent": {"Ge 4p": 68, "Br 4p": 15, "Ge 4s": 3, "the rest": 14}, "shares_of_the_highest_filled_state_percent": {"Br 4p": 66, "Ge 4s": 25, "Ge 4p": 7, "the rest": 1}, "shares_of_the_lowest_empty_state_percent": {"Ge 4p": 69, "Br 4p": 14, "Ge 4s": 3, "the rest": 14}}, "structure": {"cell": {"a": 12.418, "b": 17.17, "c": 5.78, "beta": 118.98}, "sites": [["Zn", "4e", 0, 0.1814, 0.25], ["Ge", "8f", 0.1457, 0.4025, 0.1716], ["Br", "8f", 0.1159, 0.0925, 0.6172], ["Br", "8f", 0.1319, 0.2518, 0.1265], ["Br", "8f", 0.1439, 0.4111, 0.6031]], "relaxed_in": "r²SCAN+rVV10", "starting_structure": "a calculated one from the Alexandria database"}, "ground_state": {"method": "r²SCAN+rVV10", "program": "our DFT code", "energy_above_hull_meV_per_atom": 26, "magnetic_order": "none"}, "notes_on_the_results": {"notes": ["Part of Ge 4p lies far down, among the s bands, which pull its lower mark down to −14.3 eV, and can pull its centre too, which comes out at −4.34 eV, so neither is given as a value."]}, "run_times": {"this_property": ["Our DFT code, r²SCAN+rVV10 single point with density of states (18 atoms, 45 k-points, 396-point k-mesh for the density of states): 68 s on 16 vCPUs (Intel Xeon)."]}}